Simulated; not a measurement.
{"formula": "Ti2MoFe", "space_group": "P4/mmm", "property": "magnetic ground state among collinear orders", "method": {"name": "r²SCAN", "program": "dft", "known_error": "On metals of V to Ni other than oxides and halides in our tests, it told rightly whether a magnet has a net moment or is an antiferromagnet in 82 of 96, made strong magnets' net moments 14% too large on average, and gave moments to 13 of 22 that have no magnetic order. Its competing phases and elements may have used any of our builds. Put on one zero, their energies agreed within 0.13 meV per atom in nine of ten, but about one magnetic run in fifty ended in another state."}, "notes": ["The moments are spins alone, and a site's is that within a sphere whose radius is about 0.4 of its atom's shortest bond.", "r²SCAN puts the magnetic metals Cr, Fe and Co too low in energy beside many of their compounds, so one that has been made can seem unstable, most of all where that element is among its competing phases.", "Plain r²SCAN's moments in the antiferromagnetic metals that we tested were about right where the measured ones are large, but 1 to 2 μB too high where those are about 2 μB or less. Plain r²SCAN also gives moments, small or large, to many metals that have no magnetic order."], "caution": "Some of these results are doubtful; see the notes after them.", "values": {"magnetic_order": "antiferromagnetic", "kind_of_order_is_decided_in_this_method": true, "net_moment_μB_per_formula_unit": 0.0, "site_moments_μB": {"Ti": [0.48, -0.48], "Fe": [2.17, -2.17]}, "list_of_orders": [{"order": "the ground state's order (spins opposed in none of the Fe–Fe pairs at 3.09 Å, all at 6.14 Å and none at 6.18 Å)", "energy_meV_per_magnetic_atom": -5.1}, {"order": "parallel spins", "energy_meV_per_magnetic_atom": 0}, {"order": "spins opposed in none of the Fe–Fe pairs at 3.09 Å, half at 6.14 Å and none at 6.18 Å", "energy_meV_per_magnetic_atom": 2.0}, {"order": "spins opposed in 1/4 of the Fe–Fe pairs at 3.09 Å, all at 6.14 Å and half at 6.18 Å (1.6 μB on Fe)", "energy_meV_per_magnetic_atom": 47}, {"order": "spins opposed in all of the Fe–Fe pairs at 3.09 Å, all at 6.14 Å and none at 6.18 Å (0.8 μB on Fe)", "energy_meV_per_magnetic_atom": 78}]}, "structure": {"cell": {"a": 3.091, "c": 6.158}, "sites": [["Ti", "2g", 0, 0, 0.2588], ["Mo", "1c", 0.5, 0.5, 0], ["Fe", "1d", 0.5, 0.5, 0.5]], "relaxed_in": "r²SCAN", "starting_structure": "a calculated one from the Alexandria database"}, "ground_state": {"method": "r²SCAN", "program": "dft", "energy_above_hull_meV_per_atom": 85}, "notes_on_the_results": {"notes": ["By their coarse meshes of k-points, the list's energies can be several meV off.", "Spins are parallel out to 4.37 Å, and opposed in all of the Fe–Fe pairs at 6.16 Å and in none at 6.18 Å. The spins form alternating (001) layers, 6.2 Å apart.", "This is the lowest state found from 15 collinear starts. The list's distances and energies, per Fe, are from rougher runs with fewer k-points, on the structure relaxed from parallel spins. With the two compared states relaxed and with the full k-points, this state lies 16.0 meV per Fe below parallel spins. The list leaves out further states, from +65 up."]}}